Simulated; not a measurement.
{"formula": "SrZnF4", "space_group": "P2_1/c", "property": "Bader charges", "method": {"name": "r²SCAN, with Bader's analysis of the density", "program": "our DFT code", "known_error": "In our tests on over 100 crystals, our DFT code's and VASP's mean charges of an element differed by 0.01 e in the median, and by about 0.3 e at most, in perchlorates, where our DFT code's match a calculation with all the electrons."}, "notes": ["A Bader charge is not an oxidation state: in a salt it's usually smaller, and in an alloy it also counts how the atoms share the space.", "Our own script averages the atoms' charges, and gives any maximum of the density on a bond between two like atoms of a non-metal or metalloid to those atoms.", "The remaining notes are on the crystal's structure and ground state.", "The gap of a halide in r²SCAN is typically 25 to 35% too narrow, by our tests."], "values": {"mean_charges_e": {"Sr": 1.74, "Zn": 1.51, "F": -0.81}, "mean_basin_volumes_Å3": {"Sr": 16.7, "Zn": 8.7, "F": 14.4}}, "structure": {"cell": {"a": 7.609, "b": 5.563, "c": 7.981, "beta": 100.82}, "sites": [["Sr", "4e", 0.1692, 0.2307, 0.406], ["Zn", "4e", 0.3352, 0.7255, 0.1999], ["F", "4e", 0.11, 0.5076, 0.1624], ["F", "4e", 0.1568, 0.5081, 0.6364], ["F", "4e", 0.3285, 0.6637, 0.9452], ["F", "4e", 0.4357, 0.101, 0.789]], "relaxed_in": "r²SCAN", "starting_structure": "a calculated one from the Alexandria database"}, "ground_state": {"method": "r²SCAN", "program": "our DFT code", "energy_above_hull_meV_per_atom": 16, "magnetic_order": "none"}, "run_times": {"this_property": ["Our DFT code, r²SCAN single point with Bader charges (24 atoms, 120 k-points): 18 s on 16 vCPUs (Intel Xeon)."]}}